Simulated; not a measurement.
{"formula": "Ca2Nb2O7", "space_group": "P2_1", "property": "relaxed structure and formation energy", "method": {"name": "r²SCAN", "program": "dft", "known_error": "On oxides and halides in our tests, it missed measured formation enthalpies by 0.07 eV per atom and volumes by 1% on average. Its competing phases and elements may have used one too. Put on one zero, their energies agreed within 0.13 meV per atom in nine of ten, but about one magnetic run in fifty ended in another state."}, "notes": ["A learned potential took the relaxation's first steps, and DFT finished it. No distortion of lower symmetry was looked for, except any that an order of spins or orbitals brings, so the crystal may be unstable against one.", "The hull is built from a list of measured and predicted phases of these elements, in the same method. Most of those were relaxed by a learned potential and then loosely by DFT, which in a few left the potential's cell as it was.", "In our tests the cohesive energies of 22 transition metals missed by 0.4 eV per atom on average, and a compound carries its elements' errors in proportion.", "A label such as Ca1 counts that element's sites, in the structure's order.", "The formation energy is relative to fcc Ca, bcc Nb and O₂ molecules.", "In a wide-gap oxide of Ti, V, Nb, Ta, Mo or W, the gap in r²SCAN is typically 0 to 15% below the measured edge of absorption, by our tests."], "structure": {"cell": {"a": 7.677, "b": 5.484, "c": 13.432, "beta": 98.31}, "sites": [["Ca", "2a", 0.1398, 0, 0.0661], ["Ca", "2a", 0.23, 0.4196, 0.4144], ["Ca", "2a", 0.2829, 0.9034, 0.6233], ["Ca", "2a", 0.3581, 0.4278, 0.8982], ["Nb", "2a", 0.0323, 0.4177, 0.616], ["Nb", "2a", 0.0784, 0.9368, 0.823], ["Nb", "2a", 0.4119, 0.4411, 0.1742], ["Nb", "2a", 0.4739, 0.9171, 0.382], ["O", "2a", 0.0163, 0.0981, 0.6807], ["O", "2a", 0.05, 0.6866, 0.52], ["O", "2a", 0.0731, 0.206, 0.9047], ["O", "2a", 0.1171, 0.611, 0.7244], ["O", "2a", 0.1358, 0.716, 0.9269], ["O", "2a", 0.1729, 0.3327, 0.1941], ["O", "2a", 0.2225, 0.9837, 0.3899], ["O", "2a", 0.2716, 0.3151, 0.5873], ["O", "2a", 0.3269, 0.0067, 0.8022], ["O", "2a", 0.3664, 0.7328, 0.1149], ["O", "2a", 0.4128, 0.2374, 0.0617], ["O", "2a", 0.4277, 0.5947, 0.3215], ["O", "2a", 0.4608, 0.6849, 0.5213], ["O", "2a", 0.4964, 0.608, 0.7274]], "relaxed_in": "r²SCAN", "before_relaxation": {"source": "a calculated one from the Materials Project", "space_group": "P2_1", "cell": {"a": 7.731, "b": 5.511, "c": 13.512, "beta": 98.32}, "sites": [["Ca", "2a", 0.1393, 0, 0.0659], ["Ca", "2a", 0.2301, 0.4192, 0.4154], ["Ca", "2a", 0.2833, 0.9017, 0.6244], ["Ca", "2a", 0.3585, 0.427, 0.8974], ["Nb", "2a", 0.0324, 0.4164, 0.6164], ["Nb", "2a", 0.0789, 0.936, 0.8235], ["Nb", "2a", 0.4114, 0.4397, 0.1737], ["Nb", "2a", 0.4737, 0.9158, 0.3816], ["O", "2a", 0.0149, 0.0943, 0.6804], ["O", "2a", 0.0516, 0.6873, 0.5202], ["O", "2a", 0.0728, 0.207, 0.9056], ["O", "2a", 0.12, 0.609, 0.7257], ["O", "2a", 0.1377, 0.714, 0.928], ["O", "2a", 0.1724, 0.328, 0.1933], ["O", "2a", 0.2222, 0.986, 0.389], ["O", "2a", 0.2715, 0.3111, 0.5869], ["O", "2a", 0.327, 0.0097, 0.8019], ["O", "2a", 0.3652, 0.7347, 0.1149], ["O", "2a", 0.4135, 0.2357, 0.0605], ["O", "2a", 0.4266, 0.5909, 0.3218], ["O", "2a", 0.4592, 0.6853, 0.5214], ["O", "2a", 0.4944, 0.6066, 0.7286]]}}, "values": {"formation_energy_eV_per_atom": -3.2, "energy_above_hull_meV_per_atom": 0, "cohesive_energy_eV_per_atom": 6.56, "band_gap_eV": 3.6, "gap_is_direct": true, "least_direct_gap_eV": 3.6, "density_g_per_cm3": 4.49, "volume_Å3_per_atom": 12.72, "magnetic_order": "none", "dimensions_of_bonding": 3, "is_polar": true, "nearest_neighbours_Å": {"Nb–O": 1.8, "Ca–O": 2.3}, "neighbours": {"Ca1": "7 O at 2.30 to 2.50 Å", "Ca2": "9 O at 2.31 to 2.97 Å [1 more O at 3.11 Å]", "Ca3": "8 O at 2.31 to 2.57 Å [1 more O at 3.13 Å]", "Ca4": "8 O at 2.40 to 2.94 Å [2 more O at 3.35 to 3.42 Å]", "Nb1, Nb2 and Nb3": "6 O at 1.80 to 2.30 Å [NbO₆ octahedron, uneven bonds, angles 79 to 102°]", "Nb4": "6 O (5 at 1.84 to 2.02 and 1 at 2.28 Å) [NbO₆ octahedron, uneven bonds, angles 79 to 103°]", "O1, O8, O9 and O12": "2 Nb at 1.96 to 2.14 Å and 2 Ca at 2.31 to 2.64 Å", "O2 and O13": "2 Nb (1 at 1.98 and 1 at 2.24 to 2.28 Å) and 3 Ca at 2.39 to 2.75 Å", "O3, O5 and O11": "1 Nb at 1.84 to 1.88 Å and 3 Ca at 2.37 to 2.52 Å", "O4": "2 Nb at 1.84 and 2.27 Å (149° apart) and 2 Ca at 2.56 and 2.94 Å", "O6": "2 Nb at 1.98 and 1.99 Å (143° apart) and 2 Ca at 2.50 and 2.97 Å", "O7": "2 Nb at 1.98 Å (158° apart) and 1 Ca at 2.41 Å", "O10": "1 Nb at 1.80 Å and 2 Ca at 2.30 and 2.40 Å", "O14": "2 Nb at 1.84 and 2.30 Å (148° apart) and 2 Ca at 2.57 and 2.84 Å"}, "shortest_distances_of_other_pairs_Å": {"Ca–Nb": 3.25, "Ca–Ca": 3.76, "Nb–Nb": 3.77}, "lowest_mixture_of_other_formulas": [{"formula": "CaNb2O6", "space_group": "Pbcn", "share_of_atoms": 0.545, "formation_energy_eV_per_atom": -3.127, "structure_is_from": "the Materials Project"}, {"formula": "Ca4Nb2O9", "space_group": "P2_1/c", "share_of_atoms": 0.455, "formation_energy_eV_per_atom": -3.243, "structure_is_from": "the Materials Project"}], "energy_above_that_mixture_meV_per_atom": -20}, "measured": ["The measured enthalpy of formation is −3.153 eV per atom, at 298.15 K, from published Gibbs energies and entropies, taken here to be of the form with space group P2_1 (assessed by Leitner et al., Journal of Thermal Analysis and Calorimetry, 2009).", "The measured standard entropy is 19.31 J/(K·mol of atoms), at 298.15 K, from the low-temperature heat capacity (Leitner et al., Journal of Thermal Analysis and Calorimetry, 2009).", "A measured enthalpy of formation is usually for about 298 K, and from the elements in their standard states. It includes zero-point motion and the heat that the compound and its elements take up from 0 K, which a calculated formation energy leaves out.", "Measured on Ca2Nb2O7 (phase not stated): band gap 4.3 eV (powder).", "Measured: density 4.39 g/cm³.", "Measured: formation enthalpy -3346 kJ/mol, or -3.153 eV/atom (298.15 K).", "Measured: formation enthalpy -3346 kJ/mol (298.15 K).", "Measured: volume 12.75 Å³/atom (diffraction)."], "notes_on_the_results": {"notes": ["Through its 7 to 9 O, each Ca shares faces with 0 to 2 Nb, edges with 3 to 5 Ca and 3 to 6 Nb, and corners with 2 to 6 Ca and 0 to 3 Nb. Through their 6 O, Nb1 and Nb4 each share a face with 1 Ca, edges with 4 Ca, and corners with 2 Ca and 6 Nb (Nb–O–Nb 136 to 158°). Through its 6 O, Nb2 shares a face with 1 Ca, edges with 5 Ca, and corners with 1 Ca and 4 Nb (Nb–O–Nb 139 to 153°). Through its 6 O, Nb3 shares a face with 1 Ca, edges with 4 Ca, and corners with 2 Ca and 4 Nb (Nb–O–Nb 136 to 153°).", "Another structure of this formula, in space group Pna2_1, is level with the crystal, and has nearly the same volume.", "The relaxed crystal is itself among the listed phases, one from the Materials Project, and the Materials Project or the COD lists a sample in its space group.", "No moments survive from a start with parallel spins.", "The band gap is direct, at Γ."]}, "run_times": {"relaxation_and_ground_state": ["The learned potential PET-MAD, first guess at the structure, which DFT may not use (44 atoms): 25 s on 4 vCPUs (Intel Xeon).", "r²SCAN single point, 2 runs (44 atoms): 24 s (18 k-points, spin-polarised) and 41 s (80 k-points) on 16 vCPUs (AMD EPYC).", "r²SCAN relaxation (44 atoms, 18 k-points, 7 steps): 33 s on 16 vCPUs (AMD EPYC).", "r²SCAN single point with band energies, 2 runs (44 atoms, 18 k-points): 19 s (bands at 5 k-points) and 68 s (bands at 71 k-points) on 16 vCPUs (AMD EPYC).", "Together these used 51 vCPU-minutes."]}}